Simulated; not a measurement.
{"formula": "U3Si", "space_group": "I4/mcm", "property": "relaxed structure and ground state", "method": {"name": "LDA", "program": "dft", "in_general": "The crystal is relaxed with density functional theory in a plane-wave PAW code, using LDA, the local density approximation, with spin. DFT starts from a learned potential's guess (PET-MAD or PET-OMat) where that lies near the starting structure, and from the starting structure too where the guess goes far. A few collinear magnetic orders are tried wherever a moment survives, and the relaxation keeps the starting symmetry unless such an order lowers it. All this is at 0 K, for perfectly ordered crystals, without zero-point energy, spin–orbit coupling, a Hubbard U or long-range dispersion forces.", "caveats": ["Spin–orbit coupling, which is left out, splits the 5f bands of uranium, and DFT can miss strong correlation in them, so the real states at the Fermi level may be quite different.", "Its PAW files were made for PBE, and in tests two programs' LDA formation energies typically differed by 0.01 eV per atom, and by 0.02 in oxides."]}, "notes": ["Uranium has no stable isotope, so this crystal is radioactive."], "values": {"volume_Å3_per_atom": 18.07, "density_g_per_cm3": 17.05, "formation_energy_eV_per_atom": -0.207, "band_gap_eV": 0.0, "magnetic_order": "none"}, "structure": {"cell": {"a": 5.871, "c": 8.388}, "sites": [["U", "4b", 0, 0.5, 0.25], ["U", "8h", 0.2176, 0.7176, 0], ["Si", "4a", 0, 0, 0.25]], "relaxed_in": "LDA", "starting_structure": "a measured one from the Crystallography Open Database", "before_relaxation": {"space_group": "I4/mcm", "cell": {"a": 6.033, "c": 8.69}, "sites": [["U", "4b", 0, 0.5, 0.25], ["U", "8h", 0.226, 0.726, 0], ["Si", "4a", 0, 0, 0.25]]}}, "measured": ["Measured at an unlisted temperature: a = 6.033 Å and c = 8.690 Å (Kimmel and Nadiv, Acta Crystallographica B 31, 1351, 1975; COD 2106537). The relaxed volume is 8.6% smaller. In the measured cell, the relaxed fractional coordinates put every atom within 0.08 Å of its measured place."], "notes_on_the_results": {"notes": ["Relaxed U₃Si: space group I4/mcm, 8 atoms in the primitive cell, 18.07 Å³ per atom, 17.05 g/cm³", "Neighbours: U1 has 8 U (4 at 2.77 and 4 at 3.15 Å) and 4 Si at 2.94 Å [cuboctahedron]. U2 has 9 U (8 at 2.77 to 3.15 and 1 at 3.61 Å) and 4 Si at 2.96 Å. Si has 12 U (4 at 2.94 and 8 at 2.96 Å) [cuboctahedron].", "Formation energy: −0.207 eV per atom, from α-U (space group Cmcm) and Si (space group Fd-3m).", "Magnetism: no moments. No lower state came from starting with parallel or opposed spins.", "Band gap (LDA): none, so it is a metal. The density of states at the Fermi level, averaged over about 0.1 eV, is 2.06 per eV per atom. Spin–orbit coupling, which is left out, splits the 5f bands of uranium, and DFT can miss strong correlation in them, so the real states at the Fermi level may be quite different."]}, "run_times": {"this_calculation": ["LDA single point, 12 runs: from 5 s (8 atoms, 6×6×6 k-mesh, light settings) to 82 s (8 atoms, 6×6×6 k-mesh, spin-polarised, light settings) on 4 vCPUs, summing to 6.5 min.", "LDA relaxation (8 atoms, 7×7×7 k-mesh, 8 steps): 47 s on 4 vCPUs (AMD EPYC).", "LDA single point with band energies (8 atoms, 7×7×7 k-mesh, bands at 145 k-points): 12 s on 4 vCPUs (AMD EPYC).", "Together these used 30 vCPU-minutes."]}}